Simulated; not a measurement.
{"material": "amorphous SiO₂/largely crystalline HfO₂ with an oxide layer of 75% Ga and 25% Ba", "family": "dipole layers between amorphous silica and largely crystalline hafnia", "design": {"dopant": "Ga", "codopant": "Ba", "share": 25}, "added_cations_1e14_per_cm2": {"Ba": 1.81, "Ga": 5.44}, "method": "Learned potentials made this structure. NEP89 quenched the two films, and PET-MAD relaxed them, and then, with every mass set to 25 u, melted the middle of the stack at 5000 K, held it at 3200 K for 4.5 ps, cooled it to 1400 K in 9 ps and then to 100 K, and relaxed it. r²SCAN at 500 eV (PAW, Γ point, dipole correction) then relaxed it for up to 12 steps, towards 0.12 eV/Å. Atoms tagged 0 stayed where the potentials put them, and those tagged 2 moved as one body. The undoped stacks' and crystalline oxides' values were calculated beforehand in the DFT code, with the same PAW files. A threshold shift is the vacuum step of a blank, which is the same stack with a layer of HfO₂, less this stack's.", "check_against_measurements": "This method missed its check: for six elements, differences between mean shifts were 0.32 V off, where 0.25 was allowed and predicting no change gives 0.44. That supports a large change's direction, and not its size. The other quantities are unchecked. No measured shift was compared for Ba. No measured shift was compared for Ga.", "limits": "There is no silicon channel, gate metal or fixed charge, and the layer was put at the interface by hand. The potentials have no explicit long-range electrostatics. PET-MAD's energies favour large dipoles more than r²SCAN's do, so it probably exaggerates differences between layers. The slab's free faces can set its gap. The melt's height is fixed by an assumed volume for each oxide, which the added thickness mostly repeats.", "note": "This is one small glass. Its step scatters from glass to glass by 0.6 to 1.2 V, depending on the layer, so only the mean of many is a prediction. A state's shares are as the DFT code divides it among the atoms, and another division would give other shares.", "zero_of_the_shifts": "The blank only adds HfO₂ to HfO₂, which should shift nothing, yet its vacuum step lies 0.26 ± 0.05 V from that of the stack with no layer, for an unknown cause. So the zero of these shifts is unsure by about that much, and those from the blank were mostly more negative than the measured ones.", "threshold_shift_of_all_cells_V": {"mean": -0.39, "standard_error": 0.079, "cells": 128, "mean_from_the_stack_with_no_layer": -0.126}, "r2SCAN": {"vacuum_step_hafnia_less_silica_eV": -1.451, "slab_gap_eV": 4.433, "highest_filled_state_shares": {"Si": 0.0, "O": 0.96, "Hf": 0.04, "Ga": 0.0, "Ba": 0.0}, "lowest_empty_state_shares": {"Si": 0.04, "O": 0.58, "Hf": 0.14, "Ga": 0.19, "Ba": 0.04}, "threshold_shift_V": -0.691, "largest_force_left_eV_per_angstrom": 0.076, "dopants": {"Ba": {"effective_coordination_number": 6.0, "oxygen_bond_angstrom": 2.785, "share_of_its_oxygens_on_Si": 0.36, "share_of_its_oxygens_on_Hf": 0.73}, "Ga": {"effective_coordination_number": 3.9, "oxygen_bond_angstrom": 1.859, "share_of_its_oxygens_on_Si": 0.45, "share_of_its_oxygens_on_Hf": 0.64}}, "Si_O_Si_bridges": 42, "oxygens_on_one_Si": 12, "O_O_bonds": 0}, "structure_from_the_learned_potentials": {"cell_angstrom": [10.5, 10.5, 29.0], "elements": "Si Si O O O Si O Si Si O O Si O O Si O O O O O O Si O O Si Si Si Si O O O Si O O O O Si O Si O O O O O Si O O O Si O O Si O Si O O Si O O O Si O Si O O O O O Si O Si O Hf O Hf O O O O O O O O O Hf Hf Hf Hf O O O O O O O Hf Hf Hf O O O O O Hf Hf O O O O Hf O Hf O O O Hf O Hf Hf O Hf O O Hf O O O O Hf Hf Hf O Hf O O O O O Hf O Hf O O O Ga Ga O O O O O O O Ga O O Ga Ga Ba Ga O O Ba", "tags": "1101001110111000010010110100001001100010000000110111110001011111001110111111111111212121212221121122212222212222121221221212122121211121211112221111111111111111111", "positions_angstrom": [[8.748, 2.584, 14.09], [5.715, 7.495, 9.528], [6.332, 1.3, 5.219], [3.028, 4.892, 12.391], [5.314, 8.679, 8.427], [4.929, 1.329, 6.073], [2.829, 2.674, 13.882], [7.316, 3.256, 10.232], [1.014, 10.455, 11.867], [9.841, 3.925, 6.946], [5.874, 2.582, 9.793], [8.532, 0.97, 11.696], [1.187, 3.541, 11.352], [1.359, 10.039, 5.466], [8.41, 9.022, 7.414], [3.289, 8.158, 5.646], [5.456, 6.79, 6.443], [7.088, 4.31, 11.427], [3.045, 9.826, 7.659], [9.927, 9.384, 6.984], [4.481, 6.582, 10.042], [8.284, 3.799, 7.408], [3.091, 2.543, 9.569], [9.989, 0.459, 12.141], [10.483, 0.13, 6.111], [0.125, 7.784, 12.094], [7.74, 1.018, 5.994], [6.879, 6.454, 7.137], [4.402, 2.863, 6.153], [0.426, 1.409, 6.981], [1.506, 0.98, 10.727], [3.821, 6.833, 6.425], [3.861, 0.31, 5.383], [5.059, 3.942, 13.69], [5.849, 7.781, 16.085], [8.003, 7.577, 6.808], [0.567, 2.962, 7.373], [3.082, 6.84, 7.904], [1.565, 2.488, 10.152], [7.867, 2.301, 6.98], [8.279, 9.181, 9.006], [9.19, 0.723, 5.24], [6.716, 6.516, 8.756], [3.444, 5.372, 5.799], [4.472, 10.071, 8.432], [1.948, 3.514, 6.798], [9.377, 3.57, 16.879], [4.407, 0.293, 9.916], [2.856, 9.693, 6.029], [9.151, 7.908, 11.361], [7.859, 3.957, 14.246], [3.435, 5.801, 9.068], [6.568, 8.043, 10.762], [6.974, 7.452, 14.921], [8.104, 3.951, 9.0], [0.556, 2.949, 8.991], [3.469, 4.04, 6.748], [1.838, 10.448, 13.259], [7.447, 10.14, 6.776], [0.235, 8.124, 13.682], [3.761, 3.474, 12.86], [1.054, 1.247, 15.627], [1.702, 5.085, 11.435], [7.925, 1.74, 12.98], [3.98, 4.497, 8.254], [5.157, 0.792, 7.607], [2.138, 5.474, 9.934], [8.392, 2.054, 10.529], [4.453, 1.919, 10.226], [7.414, 4.981, 6.712], [8.005, 8.784, 10.594], [1.007, 8.918, 11.296], [7.503, 6.635, 19.613], [9.3, 9.92, 16.508], [5.71, 9.038, 17.842], [4.146, 5.046, 18.088], [7.636, 8.195, 18.202], [0.565, 7.826, 18.142], [9.335, 7.876, 20.139], [2.198, 8.846, 16.046], [2.036, 5.28, 19.366], [9.687, 2.668, 20.218], [2.367, 9.53, 23.772], [5.755, 7.839, 19.943], [2.364, 2.846, 22.246], [2.486, 3.698, 18.198], [5.864, 8.095, 22.252], [9.45, 9.08, 18.367], [4.115, 6.692, 21.766], [6.032, 0.07, 19.413], [9.366, 9.526, 23.777], [7.614, 9.214, 21.959], [2.364, 1.47, 23.719], [6.092, 3.792, 16.458], [5.653, 2.564, 20.174], [4.117, 0.181, 23.344], [2.357, 9.108, 18.166], [10.096, 1.368, 16.806], [2.365, 6.72, 23.722], [0.615, 9.214, 21.956], [0.618, 6.693, 21.765], [8.152, 6.541, 15.591], [0.615, 3.964, 21.954], [5.865, 2.847, 22.247], [7.616, 0.18, 23.345], [2.363, 4.279, 23.773], [7.613, 6.694, 21.766], [0.721, 2.523, 18.15], [4.114, 1.443, 21.763], [7.615, 5.43, 23.345], [0.617, 1.442, 21.761], [9.365, 2.846, 22.246], [9.448, 5.393, 19.456], [5.866, 4.275, 23.776], [7.358, 5.314, 18.078], [4.115, 5.43, 23.347], [7.616, 1.442, 21.762], [7.842, 4.698, 16.214], [0.616, 5.43, 23.344], [9.366, 6.717, 23.719], [0.749, 1.246, 19.73], [4.115, 3.964, 21.958], [2.382, 7.8, 20.065], [9.365, 8.096, 22.25], [2.432, 10.489, 19.82], [4.118, 9.216, 21.955], [9.365, 1.466, 23.715], [4.149, 2.475, 18.072], [2.366, 8.097, 22.249], [4.2, 1.081, 19.596], [0.616, 0.181, 23.342], [3.97, 7.739, 17.994], [4.096, 6.485, 19.606], [9.1, 0.287, 19.389], [5.864, 9.524, 23.781], [7.518, 8.855, 14.293], [9.366, 4.277, 23.774], [2.41, 2.561, 20.068], [5.842, 3.86, 18.551], [7.611, 2.629, 18.618], [0.576, 6.571, 19.712], [5.866, 1.464, 23.714], [7.616, 3.964, 21.956], [5.862, 6.715, 23.722], [9.174, 3.688, 18.788], [7.814, 10.192, 15.46], [0.687, 6.241, 11.925], [5.832, 5.344, 19.993], [6.391, 10.441, 16.543], [4.013, 10.295, 17.857], [6.249, 6.443, 13.83], [4.249, 2.346, 11.788], [10.266, 3.07, 13.979], [7.47, 1.194, 19.81], [2.118, 3.993, 16.227], [7.682, 10.174, 11.338], [6.579, 4.789, 13.084], [1.314, 9.318, 14.584], [3.828, 6.21, 15.639], [1.354, 2.931, 14.887], [0.66, 10.441, 18.069], [8.537, 1.517, 15.342], [4.712, 1.674, 15.624]]}, "structure_after_r2SCAN": {"cell_angstrom": [10.5, 10.5, 29.0], "elements": "Si Si O O O Si O Si Si O O Si O O Si O O O O O O Si O O Si Si Si Si O O O Si O O O O Si O Si O O O O O Si O O O Si O O Si O Si O O Si O O O Si O Si O O O O O Si O Si O Hf O Hf O O O O O O O O O Hf Hf Hf Hf O O O O O O O Hf Hf Hf O O O O O Hf Hf O O O O Hf O Hf O O O Hf O Hf Hf O Hf O O Hf O O O O Hf Hf Hf O Hf O O O O O Hf O Hf O O O Ga Ga O O O O O O O Ga O O Ga Ga Ba Ga O O Ba", "tags": "1101001110111000010010110100001001100010000000110111110001011111001110111111111111212121212221121122212222212222121221221212122121211121211112221111111111111111111", "positions_angstrom": [[8.527, 2.36, 14.198], [5.718, 7.499, 9.53], [6.332, 1.3, 5.219], [3.015, 4.806, 12.427], [5.314, 8.679, 8.427], [4.929, 1.329, 6.073], [2.634, 2.571, 13.87], [7.328, 3.231, 10.246], [1.049, 10.455, 11.883], [9.841, 3.925, 6.946], [5.873, 2.553, 9.839], [8.574, 0.947, 11.7], [1.156, 3.546, 11.348], [1.359, 10.039, 5.466], [8.41, 9.022, 7.414], [3.289, 8.158, 5.646], [5.456, 6.79, 6.443], [7.078, 4.231, 11.493], [3.045, 9.826, 7.659], [9.927, 9.384, 6.984], [4.489, 6.579, 10.04], [8.284, 3.799, 7.408], [3.094, 2.557, 9.578], [10.044, 0.524, 12.193], [10.483, 0.13, 6.111], [0.114, 7.805, 12.118], [7.74, 1.018, 5.994], [6.879, 6.454, 7.137], [4.402, 2.863, 6.153], [0.426, 1.409, 6.981], [1.523, 0.975, 10.724], [3.821, 6.833, 6.425], [3.861, 0.31, 5.383], [4.929, 3.739, 13.783], [5.596, 7.462, 16.201], [8.003, 7.577, 6.808], [0.567, 2.962, 7.373], [3.082, 6.84, 7.904], [1.562, 2.487, 10.155], [7.867, 2.301, 6.98], [8.279, 9.181, 9.006], [9.19, 0.723, 5.24], [6.716, 6.516, 8.756], [3.444, 5.372, 5.799], [4.472, 10.071, 8.432], [1.948, 3.514, 6.798], [9.047, 3.213, 17.044], [4.395, 0.277, 9.917], [2.856, 9.693, 6.029], [9.172, 7.832, 11.312], [7.626, 3.708, 14.4], [3.436, 5.803, 9.074], [6.574, 8.043, 10.761], [6.764, 7.161, 15.07], [8.104, 3.951, 9.0], [0.556, 2.949, 8.991], [3.469, 4.04, 6.748], [1.896, 10.405, 13.26], [7.447, 10.14, 6.776], [0.105, 8.256, 13.679], [3.646, 3.342, 12.897], [0.727, 0.799, 15.542], [1.704, 5.082, 11.465], [7.829, 1.628, 12.958], [3.98, 4.497, 8.254], [5.157, 0.792, 7.607], [2.155, 5.483, 9.969], [8.418, 2.038, 10.537], [4.438, 1.896, 10.242], [7.414, 4.981, 6.712], [8.033, 8.739, 10.581], [0.991, 8.929, 11.296], [7.179, 6.304, 19.765], [8.842, 9.739, 16.762], [5.386, 8.723, 17.936], [3.813, 4.701, 18.273], [7.301, 7.88, 18.363], [0.237, 7.529, 18.286], [9.0, 7.527, 20.284], [1.909, 8.775, 16.151], [1.623, 4.915, 19.422], [9.368, 2.322, 20.346], [2.031, 9.157, 23.921], [5.411, 7.497, 20.094], [2.029, 2.473, 22.396], [2.176, 3.32, 18.355], [5.528, 7.722, 22.401], [9.116, 8.763, 18.541], [3.779, 6.319, 21.915], [5.736, -0.261, 19.53], [9.031, 9.153, 23.926], [7.279, 8.841, 22.108], [2.029, 1.097, 23.868], [5.745, 3.55, 16.589], [5.314, 2.22, 20.332], [3.781, -0.192, 23.493], [2.031, 8.81, 18.196], [9.824, 1.061, 16.864], [2.03, 6.348, 23.871], [0.28, 8.84, 22.105], [0.282, 6.32, 21.914], [7.903, 6.237, 15.787], [0.279, 3.591, 22.103], [5.529, 2.474, 22.396], [7.28, -0.194, 23.494], [2.027, 3.906, 23.922], [7.278, 6.321, 21.915], [0.437, 2.135, 18.244], [3.778, 1.07, 21.912], [7.28, 5.057, 23.494], [0.282, 1.069, 21.91], [9.03, 2.473, 22.395], [9.11, 5.055, 19.634], [5.531, 3.902, 23.925], [7.063, 4.957, 18.248], [3.779, 5.057, 23.496], [7.281, 1.069, 21.911], [7.537, 4.391, 16.377], [0.28, 5.056, 23.493], [9.03, 6.344, 23.868], [0.409, 0.884, 19.863], [3.78, 3.591, 22.108], [2.06, 7.411, 20.232], [9.03, 7.723, 22.4], [2.085, 10.138, 19.912], [3.783, 8.843, 22.104], [9.03, 1.093, 23.864], [3.864, 2.132, 18.228], [2.031, 7.724, 22.398], [3.88, 0.728, 19.744], [0.28, -0.192, 23.492], [3.649, 7.417, 18.099], [3.77, 6.186, 19.743], [8.822, -0.111, 19.686], [5.529, 9.151, 23.93], [7.317, 8.558, 14.453], [9.03, 3.904, 23.923], [2.087, 2.207, 20.206], [5.515, 3.527, 18.728], [7.275, 2.263, 18.775], [0.251, 6.249, 19.852], [5.531, 1.091, 23.863], [7.28, 3.591, 22.106], [5.527, 6.342, 23.871], [8.821, 3.36, 18.95], [7.464, 9.943, 15.578], [0.75, 6.271, 12.014], [5.515, 5.009, 20.147], [6.001, 10.147, 16.61], [3.714, 9.984, 18.007], [6.081, 6.185, 13.939], [4.178, 2.256, 11.812], [10.042, 2.865, 14.173], [7.185, 0.823, 19.974], [1.925, 3.465, 16.346], [7.781, 10.119, 11.352], [6.458, 4.57, 13.151], [1.161, 9.45, 14.66], [3.745, 5.696, 15.739], [1.167, 2.564, 14.91], [0.298, 10.136, 18.154], [8.257, 1.232, 15.382], [4.369, 1.42, 15.764]]}, "run_times": ["melt and quench of 2 cells with the learned potential PET-MAD, 64 runs (163 atoms): 2,168 to 7,586 s each on 4 vCPUs (AMD EPYC, Intel Xeon).", "r²SCAN relaxation, 128 runs (163 atoms): 116 to 710 s each on 16 vCPUs (AMD EPYC, Intel Xeon).", "HSE06 single point, 4 runs (163 atoms): 454 to 679 s each on 16 vCPUs (AMD EPYC)."]}